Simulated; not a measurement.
{"material": "amorphous Sm₁O₁.₀₉N₀.₂₇ on monolayer MoSe₂", "family": "amorphous insulators on monolayer channels", "design": {"channel": "MoSe2", "host": "Sm", "guest": null, "share": 0.2, "nitrogen": 0.2}, "what": "one periodic stack of amorphous Sm₁O₁.₀₉N₀.₂₇ and monolayer MoSe₂, with two interfaces", "formula": "Mo12Sm48H8N14O55Se24", "method": "A stack is periodic, with one perfect trigonal prismatic sheet of 12 formula units between the two faces of a film of the insulator. The film was melted and quenched alone by the learned potential PET-MAD, with every mass set to 25 u, and four hydrogens on each face, which extra anions balance (two H₂O in an oxide). Restraints kept it within 21 Å, the anions apart, and each hydrogen on an anion near its face. That potential, with D3's dispersion, laid the sheet on the film and set the stack's height. Then r²SCAN+rVV10 relaxed its atoms for up to about eight steps at Γ, and r²SCAN at one other k-point lined up the sheet and the film's middle by the potentials at their atoms. The insulator's edges are medians over 6 cells of the glass alone, which PET-MAD quenched and r²SCAN relaxed. They are from PBE0 with 1/ε∞ of exact exchange, in one snapshot of PET-MAD's zero-point and 300 K vibrations. The sheet is cut from the 2H crystal, as r²SCAN+rVV10 relaxes that. Its edges are the free sheet's in HSE06, each moved as spin–orbit coupling moves r²SCAN's. The code is our DFT code, but for the crystal, the spin–orbit shifts and the glass's ε∞, which are VASP's.", "check_against_measurements": {"summary": "This method failed its check, against 20 barriers for holes by photoemission on MoS₂ and WS₂ of one or more layers. A change of insulator was 1.31 eV off (root mean square), where 0.5 was allowed and predicting no change gives 1.28. The values were 1.0 eV off, and the worst, one each of TiO₂ and ZnO, 2.5 eV. Three changes of channel on silica were 0.95 eV off, against 0.57. Six conduction edges by internal photoemission were from 0.4 eV too low to 1.4 eV too high. These figures are from before hydrogen was tethered to the anions in the melt. The channel's gap, which the barrier for electrons subtracts, is unchecked, as are the density, the permittivity and the bonds.", "properties": {}}, "known_limit": "Where our DFT code holds a lanthanide's 4f shell in the core, it uses pslibrary's PAW files with an added f projector. That projector was set by agreement with VASP, so a repeat in VASP isn't wholly independent.", "caveats": ["The barriers rest on the dipoles of the film's faces, which the potential and the assumed amount of hydrogen set, and the standard errors leave that out. The potential feels no long-range field, and nothing keeps a film unpolarised. So a stack's barriers are for the film's middle, between faces whose own can differ by 2 eV. An insulator that is grown on a sheet may meet it quite differently, and its screening of the sheet's gap isn't included.", "A stack has a gap if r²SCAN gives it over 0.3 eV at its one k-point. The others are averaged in, and the mean is unsound if they are the majority.", "The learned potential treated Sm as Y. DFT has Sm with its 4f shell in the core, so the edges leave out any 4f levels.", "By our own rule, a cell is partly crystallised if its cations' strongest Bragg peak is over half a perfect crystal's. Glassy ones have 0.15 to 0.4 of it, and some lie between.", "The hybrid's gaps of these glasses can miss those of real films by about 2 eV either way. Silica's is 9.9 eV against a measured 8.9 (Afanas'ev and Stesmans, 2000).", "The quick quench leaves defects in some films, such as molecules of water, or silicon with under four anions."], "this_stack": {"electron_barrier_ev": null, "hole_barrier_ev": null, "r2scan_gap_at_one_k_point_ev": 0.06}, "mean_of_all_stacks": {"electron_barrier_ev": null, "hole_barrier_ev": null, "percent_with_a_gap": 31.25}, "partly_crystallised": false, "strongest_bragg_peak_of_the_cations": 0.495, "closest_pair_across_without_hydrogen": {"atoms": "Se–O", "angstrom": 2.75}, "hydrogens_on_no_anion": 0, "quench_ps": 14.7, "structure_from_learned_potential": {"lattice_angstrom": [[11.46, 0.0, 0.0], [-5.73, 9.924, 0.0], [0.0, 0.0, 24.991]], "sites_fractional": [["Mo", 0.1653, 0.6643, 0.0599], ["Se", 0.8301, 0.3319, 0.9928], ["Se", 0.8337, 0.331, 0.1256], ["Mo", 0.3322, 0.9975, 0.0597], ["Se", 0.998, 0.6629, 0.9936], ["Se", 0.9992, 0.665, 0.1264], ["Mo", 0.1646, 0.1623, 0.057], ["Se", 0.8299, 0.8284, 0.9933], ["Se", 0.8334, 0.8325, 0.1261], ["Mo", 0.3291, 0.4945, 0.0596], ["Se", 0.9969, 0.1637, 0.9913], ["Se", 0.0001, 0.1681, 0.1219], ["Mo", 0.4985, 0.8323, 0.0607], ["Se", 0.1669, 0.5, 0.9919], ["Se", 0.1638, 0.4959, 0.1255], ["Mo", 0.4989, 0.3295, 0.0585], ["Se", 0.1646, 0.9941, 0.9919], ["Se", 0.1641, 0.9975, 0.1244], ["Mo", 0.6676, 0.6636, 0.0613], ["Se", 0.3324, 0.3307, 0.9918], ["Se", 0.3295, 0.326, 0.1232], ["Mo", 0.8314, 0.9968, 0.0587], ["Se", 0.5002, 0.6618, 0.9969], ["Se", 0.4965, 0.6625, 0.1257], ["Mo", 0.6661, 0.1655, 0.0598], ["Se", 0.3321, 0.8313, 0.9945], ["Se", 0.3312, 0.8318, 0.1264], ["Mo", 0.832, 0.4971, 0.0604], ["Se", 0.4989, 0.1627, 0.9927], ["Se", 0.4989, 0.1647, 0.1258], ["Mo", 0.9973, 0.8294, 0.0594], ["Se", 0.6666, 0.4986, 0.9937], ["Se", 0.6634, 0.4944, 0.1269], ["Mo", 0.9985, 0.3335, 0.0577], ["Se", 0.6643, 0.9978, 0.9937], ["Se", 0.6673, 0.9992, 0.126], ["O", 0.0264, 0.6484, 0.5999], ["O", 0.7302, 0.016, 0.3535], ["Sm", 0.7997, 0.5463, 0.5653], ["Sm", 0.473, 0.5053, 0.3713], ["N", 0.7076, 0.3552, 0.2754], ["Sm", 0.8461, 0.0877, 0.8194], ["Sm", 0.9315, 0.4754, 0.6582], ["O", 0.66, 0.5867, 0.8318], ["Sm", 0.0194, 0.298, 0.7206], ["Sm", 0.7233, 0.586, 0.7435], ["Sm", 0.1258, 0.9437, 0.2518], ["O", 0.4062, 0.3471, 0.4427], ["Sm", 0.1619, 0.5546, 0.8092], ["O", 0.2126, 0.9995, 0.424], ["Sm", 0.7643, 0.7197, 0.4561], ["O", 0.5746, 0.529, 0.2882], ["O", 0.762, 0.4291, 0.4877], ["Sm", 0.2273, 0.1506, 0.4847], ["O", 0.1868, 0.9028, 0.7308], ["O", 0.837, 0.1394, 0.5383], ["O", 0.5994, 0.984, 0.4597], ["O", 0.5559, 0.3301, 0.7309], ["O", 0.8854, 0.7591, 0.5429], ["O", 0.4765, 0.0315, 0.7482], ["Sm", 0.6583, 0.2253, 0.7609], ["O", 0.0818, 0.5625, 0.5054], ["Sm", 0.3396, 0.1274, 0.7333], ["O", 0.3075, 0.8351, 0.5161], ["N", 0.7436, 0.327, 0.5989], ["Sm", 0.0323, 0.8405, 0.3735], ["O", 0.9913, 0.2494, 0.314], ["Sm", 0.8297, 0.0613, 0.441], ["O", 0.9869, 0.6178, 0.3493], ["Sm", 0.0274, 0.807, 0.6684], ["Sm", 0.3708, 0.0218, 0.5792], ["N", 0.022, 0.3266, 0.6262], ["O", 0.9968, 0.9753, 0.6472], ["Sm", 0.6858, 0.2146, 0.5213], ["O", 0.8139, 0.2903, 0.7053], ["Sm", 0.5202, 0.6723, 0.8201], ["N", 0.3203, 0.4856, 0.8078], ["O", 0.7169, 0.8774, 0.617], ["O", 0.6815, 0.5254, 0.3903], ["Sm", 0.3047, 0.1285, 0.3478], ["N", 0.3079, 0.157, 0.2588], ["Sm", 0.0671, 0.8988, 0.8047], ["Sm", 0.949, 0.5098, 0.4304], ["O", 0.5962, 0.5203, 0.5662], ["O", 0.849, 0.0874, 0.7292], ["N", 0.4678, 0.1624, 0.5043], ["Sm", 0.4047, 0.9913, 0.4446], ["N", 0.2003, 0.2592, 0.7251], ["Sm", 0.7838, 0.5661, 0.3107], ["N", 0.1275, 0.5448, 0.7217], ["N", 0.4806, 0.7817, 0.8919], ["O", 0.1509, 0.5361, 0.3964], ["O", 0.2675, 0.8447, 0.6342], ["O", 0.2725, 0.6538, 0.2508], ["O", 0.2274, 0.4269, 0.4824], ["O", 0.3644, 0.1631, 0.6412], ["O", 0.433, 0.6597, 0.3327], ["Sm", 0.1693, 0.2538, 0.2687], ["Sm", 0.2492, 0.6635, 0.6001], ["Sm", 0.4923, 0.3407, 0.2372], ["O", 0.2744, 0.3206, 0.3475], ["N", 0.781, 0.5611, 0.6611], ["Sm", 0.8595, 0.9482, 0.3067], ["O", 0.6677, 0.8359, 0.2513], ["Sm", 0.5937, 0.8825, 0.5371], ["Sm", 0.3211, 0.8098, 0.7162], ["N", 0.4239, 0.6675, 0.5543], ["Sm", 0.7805, 0.1597, 0.6288], ["O", 0.084, 0.7147, 0.8405], ["O", 0.6571, 0.8939, 0.8044], ["Sm", 0.203, 0.2232, 0.6364], ["O", 0.4005, 0.4299, 0.6427], ["O", 0.5856, 0.6588, 0.7232], ["Sm", 0.5655, 0.3645, 0.6404], ["O", 0.9653, 0.7166, 0.4471], ["Sm", 0.3392, 0.5, 0.7179], ["N", 0.9016, 0.7933, 0.7421], ["Sm", 0.4386, 0.5026, 0.508], ["Sm", 0.5077, 0.9453, 0.8301], ["Sm", 0.5461, 0.6531, 0.6249], ["O", 0.8357, 0.8602, 0.3902], ["Sm", 0.7982, 0.8921, 0.7037], ["Sm", 0.5805, 0.3273, 0.4355], ["Sm", 0.1056, 0.3258, 0.3948], ["O", 0.0022, 0.0415, 0.8347], ["O", 0.3545, 0.8018, 0.4004], ["O", 0.1253, 0.1905, 0.5547], ["Sm", 0.0853, 0.7754, 0.5206], ["O", 0.914, 0.7855, 0.2893], ["O", 0.2085, 0.8831, 0.3183], ["O", 0.9967, 0.0458, 0.2313], ["O", 0.7747, 0.8931, 0.4986], ["O", 0.3869, 0.6856, 0.6662], ["O", 0.3456, 0.4215, 0.2308], ["O", 0.2632, 0.1043, 0.8117], ["O", 0.498, 0.1579, 0.3815], ["Sm", 0.2141, 0.6904, 0.3328], ["O", 0.162, 0.9821, 0.5452], ["O", 0.577, 0.0374, 0.5841], ["O", 0.3613, 0.7505, 0.793], ["O", 0.0814, 0.0357, 0.3254], ["Sm", 0.5538, 0.8265, 0.3877], ["Sm", 0.1918, 0.2528, 0.8172], ["Sm", 0.2813, 0.6424, 0.4677], ["O", 0.0468, 0.1519, 0.4482], ["O", 0.6863, 0.147, 0.8343], ["Sm", 0.9312, 0.9646, 0.5635], ["Sm", 0.0423, 0.3207, 0.5354], ["N", 0.8735, 0.2822, 0.4174], ["N", 0.5324, 0.6565, 0.4416], ["O", 0.0217, 0.3086, 0.8108], ["Sm", 0.4647, 0.632, 0.2511], ["Sm", 0.7951, 0.228, 0.3346], ["H", 0.6771, 0.8915, 0.2207], ["H", 0.9578, 0.0386, 0.1964], ["H", 0.219, 0.6318, 0.2188], ["H", 0.7521, 0.3488, 0.2403], ["H", 0.6725, 0.5553, 0.8658], ["H", 0.5513, 0.8169, 0.9212], ["H", 0.0549, 0.6969, 0.8774], ["H", 0.3911, 0.7256, 0.9109]]}, "structure_after_r2scan": {"lattice_angstrom": [[11.46, 0.0, 0.0], [-5.73, 9.924, 0.0], [0.0, 0.0, 24.991]], "sites_fractional": [["Mo", 0.185, 0.6714, 0.0529], ["Se", 0.8494, 0.3383, 0.9837], ["Se", 0.8531, 0.3362, 0.1181], ["Mo", 0.351, 0.0085, 0.0535], ["Se", 0.0177, 0.6697, 0.9867], ["Se", 0.0184, 0.671, 0.1193], ["Mo", 0.1841, 0.1691, 0.0489], ["Se", 0.8515, 0.8355, 0.9849], ["Se", 0.853, 0.839, 0.1186], ["Mo", 0.3499, 0.5008, 0.0507], ["Se", 0.0165, 0.1715, 0.9829], ["Se", 0.0204, 0.1765, 0.1143], ["Mo", 0.5182, 0.8369, 0.0523], ["Se", 0.1862, 0.5078, 0.9839], ["Se", 0.1842, 0.5017, 0.1172], ["Mo", 0.5186, 0.3364, 0.0506], ["Se", 0.1844, 0.0018, 0.9842], ["Se", 0.1828, 0.0066, 0.1182], ["Mo", 0.6892, 0.6699, 0.0536], ["Se", 0.3522, 0.3367, 0.9828], ["Se", 0.3484, 0.333, 0.115], ["Mo", 0.8519, 0.0035, 0.0506], ["Se", 0.5241, 0.6665, 0.9883], ["Se", 0.5167, 0.6675, 0.1173], ["Mo", 0.6856, 0.1724, 0.0512], ["Se", 0.3493, 0.8434, 0.9891], ["Se", 0.3523, 0.8396, 0.1194], ["Mo", 0.8517, 0.5019, 0.0525], ["Se", 0.5172, 0.1696, 0.9848], ["Se", 0.5206, 0.1732, 0.1191], ["Mo", 0.0182, 0.838, 0.0519], ["Se", 0.6874, 0.5045, 0.9858], ["Se", 0.6853, 0.5017, 0.1193], ["Mo", 0.0176, 0.3406, 0.0493], ["Se", 0.684, 0.0034, 0.9849], ["Se", 0.6867, 0.0055, 0.1173], ["O", 0.0192, 0.6455, 0.603], ["O", 0.7131, 0.0123, 0.3506], ["Sm", 0.7963, 0.5499, 0.571], ["Sm", 0.4698, 0.5053, 0.3634], ["N", 0.6957, 0.3575, 0.2649], ["Sm", 0.8326, 0.0822, 0.8475], ["Sm", 0.9353, 0.4759, 0.6654], ["O", 0.6813, 0.5872, 0.8502], ["Sm", 0.0097, 0.2872, 0.7365], ["Sm", 0.7185, 0.5753, 0.7563], ["Sm", 0.125, 0.9436, 0.2444], ["O", 0.3974, 0.3194, 0.4177], ["Sm", 0.1577, 0.5489, 0.8269], ["O", 0.216, 0.0124, 0.4166], ["Sm", 0.7641, 0.715, 0.4568], ["O", 0.5685, 0.5364, 0.2778], ["O", 0.7556, 0.4569, 0.4874], ["Sm", 0.2348, 0.1638, 0.481], ["O", 0.1718, 0.9007, 0.7366], ["O", 0.8439, 0.1382, 0.5431], ["O", 0.5878, 0.9755, 0.4597], ["O", 0.5646, 0.3189, 0.742], ["O", 0.8858, 0.7669, 0.5451], ["O", 0.4684, 0.0142, 0.7528], ["Sm", 0.6645, 0.2021, 0.7683], ["O", 0.0806, 0.551, 0.5059], ["Sm", 0.3352, 0.1295, 0.7428], ["O", 0.3188, 0.8316, 0.5159], ["N", 0.751, 0.3302, 0.5992], ["Sm", 0.0317, 0.85, 0.37], ["O", 0.9603, 0.2203, 0.311], ["Sm", 0.8157, 0.0535, 0.4398], ["O", 0.9839, 0.6231, 0.3449], ["Sm", 0.0043, 0.814, 0.674], ["Sm", 0.3626, 0.0242, 0.5825], ["N", 0.0782, 0.3783, 0.6293], ["O", 0.0089, 0.0026, 0.6471], ["Sm", 0.6908, 0.2268, 0.5198], ["O", 0.8076, 0.2726, 0.7017], ["Sm", 0.5231, 0.6588, 0.8389], ["N", 0.3163, 0.474, 0.8277], ["O", 0.6988, 0.8895, 0.6323], ["O", 0.6859, 0.532, 0.3827], ["Sm", 0.3149, 0.1464, 0.3421], ["N", 0.3057, 0.1663, 0.2475], ["Sm", 0.0566, 0.8913, 0.8162], ["Sm", 0.944, 0.5144, 0.4277], ["O", 0.5826, 0.5073, 0.5762], ["O", 0.8208, 0.0903, 0.7571], ["N", 0.4649, 0.1754, 0.5015], ["Sm", 0.3975, 0.9883, 0.4427], ["N", 0.1942, 0.2506, 0.741], ["Sm", 0.7848, 0.5746, 0.3008], ["N", 0.1049, 0.5319, 0.739], ["N", 0.4335, 0.7602, 0.8994], ["O", 0.1389, 0.5248, 0.3929], ["O", 0.261, 0.8357, 0.6338], ["O", 0.26, 0.659, 0.239], ["O", 0.2306, 0.4082, 0.4751], ["O", 0.359, 0.1604, 0.6481], ["O", 0.4187, 0.6621, 0.3254], ["Sm", 0.16, 0.2597, 0.2555], ["Sm", 0.2351, 0.6346, 0.6034], ["Sm", 0.4929, 0.3496, 0.2226], ["O", 0.2634, 0.3345, 0.3335], ["N", 0.7801, 0.5657, 0.6699], ["Sm", 0.8597, 0.9704, 0.3018], ["O", 0.668, 0.855, 0.2408], ["Sm", 0.5711, 0.8702, 0.538], ["Sm", 0.3021, 0.7999, 0.7198], ["N", 0.4147, 0.641, 0.5566], ["Sm", 0.7621, 0.1335, 0.6297], ["O", 0.1159, 0.7331, 0.8536], ["O", 0.6467, 0.8842, 0.8205], ["Sm", 0.2017, 0.2367, 0.6439], ["O", 0.4138, 0.4322, 0.6634], ["O", 0.5763, 0.6533, 0.7433], ["Sm", 0.5685, 0.3576, 0.6494], ["O", 0.9745, 0.7274, 0.4469], ["Sm", 0.3378, 0.508, 0.7331], ["N", 0.8841, 0.7994, 0.7515], ["Sm", 0.4408, 0.488, 0.5089], ["Sm", 0.4741, 0.9271, 0.8376], ["Sm", 0.5461, 0.6483, 0.632], ["O", 0.8281, 0.8658, 0.3891], ["Sm", 0.7499, 0.882, 0.7287], ["Sm", 0.5922, 0.3271, 0.4272], ["Sm", 0.0957, 0.3127, 0.3872], ["O", 0.9935, 0.0288, 0.8562], ["O", 0.3417, 0.794, 0.3982], ["O", 0.1429, 0.206, 0.5568], ["Sm", 0.0864, 0.7695, 0.5248], ["O", 0.9149, 0.7976, 0.2826], ["O", 0.2121, 0.8899, 0.3127], ["O", 0.9906, 0.0463, 0.2206], ["O", 0.7593, 0.8857, 0.5009], ["O", 0.3771, 0.6752, 0.6713], ["O", 0.3398, 0.4324, 0.2142], ["O", 0.2613, 0.0905, 0.8253], ["O", 0.5171, 0.1495, 0.3716], ["Sm", 0.2087, 0.6878, 0.3268], ["O", 0.1626, 0.9857, 0.5406], ["O", 0.5714, 0.0423, 0.583], ["O", 0.3645, 0.7251, 0.7916], ["O", 0.0872, 0.0495, 0.3185], ["Sm", 0.5473, 0.8222, 0.3849], ["Sm", 0.1883, 0.242, 0.8353], ["Sm", 0.2814, 0.632, 0.4646], ["O", 0.0356, 0.1465, 0.4493], ["O", 0.6574, 0.1307, 0.8514], ["Sm", 0.9449, 0.9828, 0.5609], ["Sm", 0.049, 0.3306, 0.5362], ["N", 0.8273, 0.2764, 0.4196], ["N", 0.5221, 0.6465, 0.4405], ["O", 0.0125, 0.3026, 0.8274], ["Sm", 0.461, 0.6453, 0.2416], ["Sm", 0.7479, 0.2156, 0.3344], ["H", 0.6659, 0.9228, 0.2186], ["H", 0.9298, 0.0145, 0.1906], ["H", 0.1991, 0.6223, 0.2092], ["H", 0.7255, 0.318, 0.2342], ["H", 0.6802, 0.5329, 0.8798], ["H", 0.5154, 0.8104, 0.924], ["H", 0.0913, 0.7166, 0.891], ["H", 0.3567, 0.6899, 0.9218]]}, "definitions": "The barrier for holes is the channel's valence edge less the insulator's, and that for electrons is the insulator's conduction edge less the channel's. By our own rule, the glass's valence edge passes over one filled level for every 20 anions, which in oxides usually puts it 0.2 to 0.7 eV under the highest, and with nitrogen can put it further. Its conduction edge passes over up to as many empty levels that are spread over fewer than ten atoms.", "notes_on_the_results": {"why_null": "Most of this design's stacks have no gap, so charge can cross their interfaces and pin the line-up. The mean barriers are left null, as are those of each stack with no gap."}, "run_times": ["r²SCAN and HSE06 on the channel in our DFT code, 2 runs (3 to 12 atoms): 10 to 58 s each on 16 vCPUs (AMD EPYC).", "melt, quench and vibrations of the glass with PET-MAD, 6 runs (97 atoms): 1,543 to 2,017 s each on 4 vCPUs (AMD EPYC).", "r²SCAN relaxation of the glass in our DFT code, 6 runs (97 atoms): 235 to 1,047 s each on 16 vCPUs (AMD EPYC, Intel Xeon).", "levels of the glass in our DFT code, once with HSE06 and twice with dielectric-dependent PBE0, 6 runs (97 atoms): 273 to 784 s each on 16 vCPUs (AMD EPYC, Intel Xeon).", "melt and quench of the film with PET-MAD, 16 runs (125 atoms): 688 to 2,457 s each on 4 vCPUs (AMD EPYC, Intel Xeon).", "relaxation of the sheet on the film with PET-MAD and D3, 16 runs (161 atoms): 268 to 718 s each on 4 vCPUs (AMD EPYC).", "r²SCAN+rVV10 relaxation of the stack in our DFT code, 16 runs (161 atoms): 120 to 409 s each on 16 vCPUs (AMD EPYC, Intel Xeon)."]}